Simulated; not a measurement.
{"formula": "BaCaAu2", "space_group": "P6_3/mmc", "property": "relaxed structure and formation energy", "method": {"name": "r²SCAN", "program": "dft", "known_error": "On alloys and other crystals with few anions or none in our tests, it missed measured formation enthalpies by 0.05 eV per atom and volumes by 1.5% on average. Its competing phases and elements may have used any of our builds. Put on one zero, their energies agreed within 0.13 meV per atom in nine of ten, but about one magnetic run in fifty ended in another state."}, "notes": ["A learned potential took the relaxation's first steps, and DFT finished it. No distortion of lower symmetry was looked for, except any that an order of spins or orbitals brings, so the crystal may be unstable against one.", "The values with spin–orbit coupling rest on a further run, with no atom moved. All the others leave it out.", "The hull is built from a list of measured and predicted phases of these elements, in the same method. Most of those were relaxed by a learned potential and then loosely by DFT, which in a few left the potential's cell as it was.", "In our tests the cohesive energies of 22 transition metals missed by 0.4 eV per atom on average, and a compound carries its elements' errors in proportion.", "The states at the Fermi level are averaged over about 0.1 eV.", "The formation energy is relative to bcc Ba, fcc Ca and fcc Au.", "Our list of phases has no other structure of this formula, so none was compared."], "values": {"formation_energy_eV_per_atom": -0.744, "energy_above_hull_meV_per_atom": 77, "cohesive_energy_eV_per_atom": 3.49, "band_gap_eV": 0.0, "states_at_fermi_level_per_eV_per_atom": 0.4, "unenhanced_sommerfeld_coefficient_mJ_per_K2_per_mol_of_atoms": 0.94, "density_g_per_cm3": 7.86, "volume_Å3_per_atom": 30.16, "magnetic_order": "none", "formation_energy_with_spin_orbit_eV_per_atom": -0.735, "band_gap_with_spin_orbit_eV": 0.0, "states_at_fermi_level_with_spin_orbit_per_eV_per_atom": 0.45, "dimensions_of_bonding": 3, "is_polar": false, "nearest_neighbours_Å": {"Ca–Au": 2.99, "Ba–Au": 3.45}, "neighbours": {"Ba": "8 Au (2 at 3.45 and 6 at 3.55 Å) and 6 Ca at 4.00 Å", "Ca": "6 Au at 2.99 Å and 6 Ba at 4.00 Å [distorted icosahedron]", "Au": "3 Ca at 2.99 Å, 3 Au at 3.23 Å and 4 Ba (1 at 3.45 and 3 at 3.55 Å)"}, "lowest_mixture_of_other_formulas": [{"formula": "BaAu", "space_group": "Pnma", "share_of_atoms": 0.5, "formation_energy_eV_per_atom": -0.789, "structure_is_from": "the Materials Project"}, {"formula": "CaAu", "space_group": "P2_1/m", "share_of_atoms": 0.5, "formation_energy_eV_per_atom": -0.853, "structure_is_by_analogy": true}], "energy_above_that_mixture_meV_per_atom": 77}, "structure": {"cell": {"a": 5.04, "c": 10.969}, "sites": [["Ba", "2c", "1/3", "2/3", 0.25], ["Ca", "2a", 0, 0, 0], ["Au", "4f", "1/3", "2/3", 0.5643]], "relaxed_in": "r²SCAN", "before_relaxation": {"source": "a calculated one from the Alexandria database", "space_group": "P6_3/mmc", "cell": {"a": 5.087, "c": 11.009}, "sites": [["Ba", "2c", "1/3", "2/3", 0.25], ["Ca", "2a", 0, 0, 0], ["Au", "4f", "1/3", "2/3", 0.5659]]}}, "notes_on_the_results": {"notes": ["No lower state came from starting with parallel spins."]}, "run_times": {"relaxation_and_ground_state": ["The learned potential PET-MAD, first guess at the structure, which DFT may not use (8 atoms): 6 s on 4 vCPUs (AMD EPYC).", "r²SCAN single point, 5 runs (8 atoms): from 10 s (196 k-points, light settings) to 17 s (196 k-points, spin-polarised, light settings) on 4 vCPUs (Intel Xeon), summing to 71 s.", "r²SCAN relaxation (8 atoms, 256 k-points, 5 steps): 27 s on 4 vCPUs (Intel Xeon).", "r²SCAN single point with band energies (8 atoms, 256 k-points, bands at 104 k-points): 9 s on 16 vCPUs (Intel Xeon).", "r²SCAN single point with density of states (8 atoms, 108 k-points, 864-point k-mesh for the density of states): 24 s on 4 vCPUs (Intel Xeon).", "r²SCAN+SOC single point with density of states (8 atoms, 108 k-points, 864-point k-mesh for the density of states): 19 s on 16 vCPUs (Intel Xeon).", "Together these used 16 vCPU-minutes."]}}